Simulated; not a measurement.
{"formula": "ErNiAl4", "space_group": "Cmcm", "property": "plasma frequency and Fermi velocity", "method": {"name": "r²SCAN", "program": "Our DFT code and BoltzTraP2 26.3.1", "known_error": "In our tests on 28 metals, its plasma frequencies missed the measured ones by 13% in the median and were mostly too high, most of all in the magnets Fe and FeSn, at 1.7 and 2.6 times the measured."}, "notes": ["BoltzTraP2 interpolated the bands from 1224 irreducible k-points. The sums over the Fermi surface are at 300 K, without spin–orbit coupling. The plasma frequency is Drude's, unscreened. All electrons are taken to have one mean free path λ, which isn't calculated. Correlations that make electrons heavier are left out.", "The remaining notes are on the crystal's structure and ground state.", "Er is calculated as trivalent, with its 4f electrons held in the core, so their moment and levels are left out. Its PAW file is pslibrary's, regenerated with an added f projector that was set by agreement with VASP."], "values": {"plasma_frequency_eV": 4.45, "rms_fermi_velocity_1e5_m_per_s": 6.16, "resistivity_times_mean_free_path_1e-16_ohm_m2": 16.5, "lowest_plasma_frequency_eV": 2.86, "highest_plasma_frequency_eV": 5.28, "resistivity_times_mean_free_path_along_best_axis_1e-16_ohm_m2": 12.1, "resistivity_times_mean_free_path_along_worst_axis_1e-16_ohm_m2": 34.5}, "structure": {"cell": {"a": 4.018, "b": 15.208, "c": 6.584}, "sites": [["Er", "4c", 0, 0.3811, 0.25], ["Ni", "4c", 0, 0.7274, 0.25], ["Al", "4a", 0, 0, 0], ["Al", "4c", 0, 0.5763, 0.25], ["Al", "8f", 0, 0.1886, 0.0533]], "relaxed_in": "r²SCAN", "starting_structure": "a calculated one from the Materials Project"}, "ground_state": {"method": "r²SCAN", "program": "our DFT code", "energy_above_hull_meV_per_atom": 0, "magnetic_order_without_4f_moments": "none"}, "notes_on_the_results": {"notes": ["The plasma frequency is 5.28 eV along a, 4.81 along c and 2.86 along b, with a root mean square of 4.45.", "The resistivity times λ is 12.1 × 10⁻¹⁶ Ω m² along a, 14.3 along c and 34.5 along b, with a harmonic mean of 16.5."]}, "run_times": {"this_property": ["Our DFT code, r²SCAN single point with band energies, 7 runs (12 atoms, 240 k-points): from 6 s (bands at 80 k-points) to 67 s (bands at 1,224 k-points) on 16 vCPUs, summing to 2.9 min.", "BoltzTraP2, band interpolation and Boltzmann transport, 4 runs (12 atoms, 7 bands): from 6 s (80 irreducible k-points) to 11 s (1,224 irreducible k-points) on 4 vCPUs, summing to 32 s.", "Together these used 48 vCPU-minutes."]}}